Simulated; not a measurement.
{"formula": "Ba2SnO4", "space_group": "I4/mmm", "property": "point defect", "of": {"defect": "interstitial H"}, "method": {"name": "DD-RSH-CAM supercell at one k-point, with the atoms held where r²SCAN left them after a search in PBEsol, and corrected for its size", "program": "VASP 6.6.1, with our DFT code for the band gap and the permittivities, and pydefect 0.10.1 for the correction", "known_error": "Hydrogen's levels were 0.13 eV from measured ones on average in eight semiconductors, though in wide gaps it came out deep where a shallow state is also seen."}, "notes": ["Charges from +1 to −1 were calculated, in a supercell of 63 atoms whose images lie 11.1 Å apart. There, at one k-point, VASP relaxed twelve defect structures with PBEsol, and then, with r²SCAN, the best at each charge that the defect held. A relaxation stops, often at its first step in the second functional, once it is predicted to gain under 4 meV more in the first or 8 meV in the second, and that gain is counted. One that runs out of steps may have up to 50 meV left. The size correction (after Kumagai and Oba) uses a static permittivity of 12.9 to 19.6 by axis.", "VASP then ran DD-RSH-CAM on four of the defect's structures and on the perfect cell, with the atoms held. Those are the states that were stable in r²SCAN or might become so, and the hybrid hasn't tested any other charge. The valence-band top is the perfect cell's highest level, moved by r²SCAN's step from its k-point to the true top, and the gap of 5.7 eV is DD-RSH-CAM's by our DFT code. These values leave out spin–orbit coupling, which hardly changes the ground state's gap. DD-RSH-CAM's share of exact exchange falls from 100% at short range to 25% at long range, which is the inverse of the crystal's electronic permittivity, and is half way between at 0.3 Å.", "Only a few of its possible places were calculated, so a lower one may have been missed. Only the nearest neighbours are listed, so longer bonds may be left out.", "In our tests on nine oxides of Zn, Cd or main-group metals, DD-RSH-CAM's gap was always wider than the measured one, by 0.7 eV on average. So this gap may be too wide, and levels may lie nearer one edge or both than is given.", "The remaining notes are on the crystal's structure and ground state.", "The gap in r²SCAN is typically 20 to 30% too narrow, by our tests."], "structure": {"cell": {"a": 4.159, "c": 13.311}, "sites": [["Ba", "4e", 0, 0, 0.3538], ["Sn", "2a", 0, 0, 0], ["O", "4c", 0, 0.5, 0], ["O", "4e", 0, 0, 0.1552]], "relaxed_in": "r²SCAN", "starting_structure": "a measured one from the Crystallography Open Database"}, "values": {"host_band_gap_eV": 5.73, "stable_charges": [1, -1], "transition_levels": [{"charges": "+1/-1", "above_valence_band_eV": 4.48, "below_conduction_band_eV": 1.25}]}, "ground_state": {"method": "r²SCAN", "program": "our DFT code", "energy_above_hull_meV_per_atom": 0, "magnetic_order": "none"}, "notes_on_the_results": {"notes": ["As the Fermi level rises through the gap, the defect's charge goes from +1 to −1. (+1/−1) lies 4.48 eV above the valence-band top and 1.25 eV below the conduction-band bottom. It takes more than one electron at once (negative U), and there the charge 0 lies 1.23 eV higher by a hydrogen-like estimate.", "Counting from the valence-band top, the study from r²SCAN's energies, in HSE06's gap of 4.4 eV, has (+1/−1) at 3.43 eV. That puts (+1/−1) 0.94 eV below HSE06's conduction-band bottom.", "At a charge of +1, it has 1 O at 0.97 Å. At a charge of −1, it has 4 Ba at 2.43 Å and 4 O at 2.66 Å."]}, "run_times": {"this_property": ["Our DFT code, r²SCAN DFPT permittivity and Born charges with their ground state (7 atoms, 72 k-points, 72-point k-mesh for the field's response in a reduced basis): 2.1 min on 4 vCPUs (AMD EPYC).", "Our DFT code, RPA@r²SCAN dielectric matrix at one q-point with its ground state (7 atoms, 9 k-points, 1,033 empty bands, 150 eV screening cutoff): 13 s on 16 vCPUs (AMD EPYC).", "Our DFT code, DD-RSH-CAM single point (7 atoms, 75 k-points): 18 s on 16 vCPUs (AMD EPYC).", "Our DFT code, DD-RSH-CAM's screened stand-in single point with band energies (7 atoms, 75 k-points, bands at 4 k-points): 46 s on 16 vCPUs (AMD EPYC).", "Our DFT code, r²SCAN single point (7 atoms, 72 k-points): 4 s on 4 vCPUs (Intel Xeon).", "Our DFT code, HSE06 single point with band energies (7 atoms, 75 k-points, bands at 4 k-points): 42 s on 16 vCPUs (Intel Xeon).", "Our DFT code, r²SCAN single point with band energies (7 atoms, 147 k-points, bands at 4 k-points): 4 s on 4 vCPUs (Intel Xeon).", "Our DFT code, r²SCAN DFPT Γ-point phonons, permittivity and Born charges with their ground state (7 atoms, 72 k-points, 72-point k-mesh for the field's response in a reduced basis): 4.4 min on 4 vCPUs (Intel Xeon).", "pydefect, finite-size charge corrections, 20 runs: 2 to 3 s each on 4 vCPUs, summing to 49 s.", "Its runs, timed or not, include those on the perfect crystal, and the semilocal search for the defect's structures."]}}